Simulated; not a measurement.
{"material": "amorphous SiO₂/largely crystalline HfO₂ with an oxide layer of 50% Ca and 50% Ce, at 10.9×10¹⁴ cations/cm²", "family": "thinner and thicker dipole layers between amorphous silica and largely crystalline hafnia", "design": {"dopant": "Ca", "codopant": "Ce", "share": 50, "cations": 12}, "added_cations_1e14_per_cm2": {"Ca": 5.44, "Ce": 5.44}, "method": "Learned potentials made this structure. NEP89 quenched the two films, and PET-MAD relaxed them, and then, with every mass set to 25 u, melted the middle of the stack at 5000 K, held it at 3200 K for 4.5 ps, cooled it to 1400 K in 9 ps and then to 100 K, and relaxed it. r²SCAN at 500 eV (PAW, Γ point, dipole correction) then relaxed it for up to 12 steps, towards 0.12 eV/Å. Atoms tagged 0 stayed where the potentials put them, and those tagged 2 moved as one body. The undoped stacks' and crystalline oxides' values were calculated beforehand in the DFT code, with the same PAW files. A threshold shift is the vacuum step of a blank, which is the same stack with a layer of HfO₂, less this stack's. The blank's layer has as many cations as this one. What HSE06 adds to the blank is taken from a blank with eight. No cell was tested for whether bonds still join the silica to the hafnia.", "check_against_measurements": "At this dose the method failed its check. With La, Al and Y, mean shifts from the blank were 0.37 V off, where predicting no shift gives 0.29, though the three came out in the measured order. From the stack with no layer, which wasn't the check's zero, they were 0.20 V off. The measured values were interpolated or scaled from other doses, and the other elements and quantities are unchecked at this one. No measured shift was compared for Ca. No measured shift was compared for Ce.", "limits": "There is no silicon channel, gate metal or fixed charge, and the layer was put at the interface by hand. The potentials have no explicit long-range electrostatics. PET-MAD's energies favour large dipoles more than r²SCAN's do, so it probably exaggerates differences between layers. The slab's free faces can set its gap. The melt's height is fixed by an assumed volume for each oxide, which the added thickness mostly repeats.", "note": "This is one small glass. Its step scatters from glass to glass by 0.6 to 1.2 V, depending on the layer, so only the mean of many is a prediction. A state's shares are as the DFT code divides it among the atoms, and another division would give other shares.", "zero_of_the_shifts": "The blank only adds HfO₂ to HfO₂, which should shift nothing, yet its vacuum step lies 0.41 ± 0.05 V from that of the stack with no layer, for an unknown cause. So the zero of these shifts is unsure by about that much, and those from the blank were mostly more negative than the measured ones.", "threshold_shift_of_all_cells_V": {"mean": -0.842, "standard_error": 0.06, "cells": 122, "mean_from_the_stack_with_no_layer": -0.416}, "r2SCAN": {"vacuum_step_hafnia_less_silica_eV": 0.039, "slab_gap_eV": 1.588, "highest_filled_state_shares": {"O": 0.86, "Si": 0.0, "Hf": 0.01, "Ce": 0.12, "Ca": 0.0}, "lowest_empty_state_shares": {"O": 0.03, "Si": 0.0, "Hf": 0.0, "Ce": 0.96, "Ca": 0.0}, "threshold_shift_V": -1.378, "largest_force_left_eV_per_angstrom": 0.178, "dopants": {"Ca": {"effective_coordination_number": 5.47, "oxygen_bond_angstrom": 2.376, "share_of_its_oxygens_on_Si": 0.48, "share_of_its_oxygens_on_Hf": 0.48}, "Ce": {"effective_coordination_number": 5.37, "oxygen_bond_angstrom": 2.255, "share_of_its_oxygens_on_Si": 0.19, "share_of_its_oxygens_on_Hf": 0.74}}, "Si_O_Si_bridges": 44, "oxygens_on_one_Si": 9, "O_O_bonds": 0}, "structure_from_the_learned_potentials": {"cell_angstrom": [10.5, 10.5, 30.0], "elements": "O O O O O O O O O O Si O O Si O Si O Si Si Si O O Si O Si Si O O O O O O O O O Si Si Si Si O O O O Si Si Si Si O O O O O O Si O Si Si Si O Si Si O O O Si O O O O O O O Hf O O Hf O O O Hf Hf O Hf O Hf Hf Hf Hf O Hf O O Hf O O O Hf Hf Hf O O O O O O O O O O O O Hf Hf O Hf Hf O O O Hf O O Hf O O O O O Hf O O O O O O Hf O O Hf O O O O Hf O O Ce Ce Ca Ca Ce O O O O O O O O Ca Ce O O Ce Ce Ca O O Ca O Ca O O O", "tags": "000000101001100110010111001110000001011111110011010100101011101010111111111211222211112211212122112222211112221211221211111121212122122122112222111111111111111111111111111111", "positions_angstrom": [[5.554, 1.892, 6.12], [6.562, 4.452, 5.611], [10.26, 9.547, 7.557], [0.335, 1.472, 8.676], [4.855, 10.169, 7.484], [3.696, 0.195, 5.143], [9.454, 6.547, 9.843], [0.95, 10.071, 5.23], [5.884, 9.595, 15.494], [6.982, 8.707, 7.585], [5.445, 3.518, 6.414], [2.696, 0.48, 14.407], [4.422, 1.093, 11.385], [2.313, 3.588, 6.047], [0.058, 5.784, 7.822], [3.377, 7.333, 9.341], [2.8, 5.58, 12.54], [0.138, 5.9, 6.208], [1.889, 1.726, 8.279], [1.564, 0.34, 13.249], [4.656, 7.613, 8.389], [1.925, 7.169, 8.607], [3.239, 1.804, 15.354], [7.74, 3.472, 9.544], [2.177, 0.62, 5.604], [10.296, 10.442, 8.886], [8.912, 4.66, 11.401], [1.89, 1.5, 12.118], [9.094, 2.129, 11.176], [8.821, 9.131, 5.526], [3.919, 3.954, 5.956], [5.776, 3.847, 8.004], [0.394, 7.495, 5.858], [2.238, 0.575, 7.212], [6.264, 9.827, 5.344], [5.586, 10.452, 11.165], [7.304, 8.705, 5.972], [3.083, 1.932, 11.111], [0.604, 6.492, 9.442], [9.329, 9.908, 17.201], [8.876, 10.494, 9.624], [6.89, 5.768, 10.063], [3.201, 8.629, 10.344], [2.717, 5.049, 11.043], [7.601, 5.665, 6.054], [6.919, 4.729, 8.808], [8.446, 0.623, 11.056], [5.709, 9.778, 12.579], [7.612, 5.646, 7.676], [3.7, 5.944, 10.101], [9.173, 5.46, 5.607], [8.75, 10.197, 12.324], [2.057, 3.175, 7.595], [10.387, 9.056, 6.014], [0.888, 9.895, 9.929], [5.102, 0.3, 6.0], [9.068, 10.434, 13.949], [5.566, 8.991, 8.35], [1.256, 5.051, 10.158], [1.683, 8.875, 10.887], [7.951, 3.343, 11.262], [7.103, 7.134, 5.517], [9.853, 3.658, 14.646], [1.957, 2.213, 5.181], [8.285, 6.158, 10.936], [1.336, 4.87, 5.697], [5.7, 9.519, 9.856], [7.83, 6.934, 12.228], [3.269, 3.522, 11.086], [0.957, 7.447, 10.872], [2.753, 1.552, 9.577], [6.876, 0.965, 10.982], [6.655, 5.881, 17.044], [3.008, 1.82, 19.12], [8.268, 7.017, 21.15], [1.33, 7.234, 23.324], [0.959, 8.658, 14.923], [9.584, 9.403, 19.932], [8.33, 5.869, 24.8], [10.08, 4.57, 24.429], [4.832, 1.985, 23.327], [4.832, 5.866, 24.796], [10.038, 5.661, 20.777], [8.285, 1.393, 21.175], [1.383, 3.012, 19.341], [10.098, 8.168, 16.289], [6.578, 9.818, 24.426], [6.583, 4.573, 24.427], [4.835, 4.456, 20.702], [6.472, 0.631, 20.571], [6.578, 8.346, 23.034], [1.203, 4.483, 20.727], [1.329, 1.984, 23.328], [1.306, 6.961, 21.235], [1.329, 8.674, 24.849], [8.328, 0.616, 24.804], [4.855, 8.277, 19.532], [10.162, 0.63, 20.738], [10.078, 9.82, 24.427], [3.081, 3.095, 23.043], [10.08, 3.096, 23.041], [8.327, 8.675, 24.846], [4.833, 3.426, 24.854], [6.584, 4.434, 18.786], [7.998, 0.911, 14.66], [4.874, 6.971, 21.2], [10.234, 6.226, 15.736], [4.826, 0.616, 24.799], [10.08, 8.345, 23.037], [3.08, 8.347, 23.037], [4.888, 9.786, 20.917], [8.329, 7.234, 23.322], [3.104, 5.55, 20.722], [8.794, 9.0, 14.707], [4.829, 7.234, 23.322], [3.081, 4.57, 24.429], [1.386, 1.861, 21.196], [1.331, 5.865, 24.797], [4.87, 1.788, 21.105], [6.612, 5.461, 20.663], [1.429, 9.915, 20.919], [8.042, 7.673, 17.222], [8.286, 8.014, 19.275], [3.156, 7.0, 19.372], [8.331, 3.427, 24.854], [6.507, 6.85, 19.17], [10.077, 5.817, 22.842], [0.292, 4.029, 17.92], [8.33, 1.983, 23.329], [6.531, 1.651, 18.786], [1.329, 3.423, 24.857], [3.072, 0.568, 22.842], [8.469, 4.467, 20.551], [3.08, 5.819, 22.843], [10.076, 0.567, 22.844], [3.182, 0.47, 20.646], [4.829, 8.674, 24.85], [6.577, 0.568, 22.843], [0.694, 4.163, 15.989], [10.235, 1.816, 19.165], [1.327, 0.615, 24.801], [6.582, 5.818, 22.839], [6.583, 3.096, 23.04], [3.078, 9.821, 24.427], [9.997, 6.829, 19.132], [4.268, 2.673, 14.456], [1.289, 8.376, 19.467], [7.379, 10.134, 16.726], [3.127, 6.173, 17.273], [8.517, 3.257, 18.474], [3.611, 9.231, 16.178], [4.904, 4.849, 16.827], [2.214, 5.283, 15.376], [3.243, 9.58, 19.042], [1.394, 8.109, 17.355], [2.96, 4.42, 18.886], [1.743, 9.424, 12.413], [0.09, 0.524, 13.861], [4.769, 7.939, 17.46], [6.037, 1.505, 13.61], [8.624, 5.262, 14.283], [6.585, 6.199, 14.97], [6.924, 3.316, 12.451], [1.492, 6.912, 13.873], [4.831, 3.184, 18.683], [10.1, 3.73, 9.353], [1.944, 2.585, 15.904], [10.276, 6.127, 13.165], [4.374, 4.976, 14.536], [8.054, 4.641, 16.542], [6.66, 8.163, 13.74], [3.572, 7.6, 14.927], [6.79, 9.472, 19.253], [4.012, 0.963, 16.508]]}, "structure_after_r2SCAN": {"cell_angstrom": [10.5, 10.5, 30.0], "elements": "O O O O O O O O O O Si O O Si O Si O Si Si Si O O Si O Si Si O O O O O O O O O Si Si Si Si O O O O Si Si Si Si O O O O O O Si O Si Si Si O Si Si O O O Si O O O O O O O Hf O O Hf O O O Hf Hf O Hf O Hf Hf Hf Hf O Hf O O Hf O O O Hf Hf Hf O O O O O O O O O O O O Hf Hf O Hf Hf O O O Hf O O Hf O O O O O Hf O O O O O O Hf O O Hf O O O O Hf O O Ce Ce Ca Ca Ce O O O O O O O O Ca Ce O O Ce Ce Ca O O Ca O Ca O O O", "tags": "000000101001100110010111001110000001011111110011010100101011101010111111111211222211112211212122112222211112221211221211111121212122122122112222111111111111111111111111111111", "positions_angstrom": [[5.554, 1.892, 6.12], [6.562, 4.452, 5.611], [10.26, 9.547, 7.557], [0.335, 1.472, 8.676], [4.855, 10.169, 7.484], [3.696, 0.195, 5.143], [9.505, 5.93, 9.914], [0.95, 10.071, 5.23], [6.031, 9.582, 15.423], [6.982, 8.707, 7.585], [5.445, 3.518, 6.414], [2.667, 0.321, 14.389], [4.342, 0.882, 11.375], [2.313, 3.588, 6.047], [0.058, 5.784, 7.822], [3.423, 7.159, 9.289], [3.078, 5.653, 12.337], [0.138, 5.9, 6.208], [1.889, 1.726, 8.279], [1.56, 0.198, 13.192], [4.656, 7.613, 8.389], [2.003, 6.96, 8.554], [3.265, 1.718, 15.194], [7.623, 3.437, 9.629], [2.177, 0.62, 5.604], [10.296, 10.442, 8.886], [8.51, 4.519, 11.678], [1.858, 1.406, 12.095], [8.912, 2.091, 11.311], [8.821, 9.131, 5.526], [3.919, 3.954, 5.956], [5.776, 3.847, 8.004], [0.394, 7.495, 5.858], [2.238, 0.575, 7.212], [6.264, 9.827, 5.344], [5.577, 10.358, 11.182], [7.304, 8.705, 5.972], [3.089, 1.832, 11.134], [0.628, 6.323, 9.364], [9.517, 9.367, 17.39], [8.916, 10.457, 9.678], [6.852, 5.775, 10.054], [3.153, 8.344, 10.398], [2.901, 4.935, 10.932], [7.601, 5.665, 6.054], [6.919, 4.729, 8.808], [8.377, 0.559, 11.078], [5.78, 9.702, 12.594], [7.612, 5.646, 7.676], [3.866, 5.716, 9.886], [9.173, 5.46, 5.607], [8.679, 10.146, 12.347], [2.057, 3.175, 7.595], [10.387, 9.056, 6.014], [1.001, 9.921, 9.822], [5.102, 0.3, 6.0], [9.095, 10.415, 13.928], [5.566, 8.991, 8.35], [1.394, 4.97, 10.175], [1.63, 8.781, 10.762], [7.605, 3.183, 11.329], [7.103, 7.134, 5.517], [10.131, 3.466, 14.434], [1.957, 2.213, 5.181], [8.24, 6.037, 10.962], [1.336, 4.87, 5.697], [5.674, 9.415, 9.881], [7.963, 7.05, 12.114], [3.36, 3.409, 11.164], [0.684, 7.498, 10.587], [2.754, 1.58, 9.574], [6.822, 0.886, 10.864], [6.848, 5.665, 16.737], [3.312, 1.586, 18.681], [8.597, 6.744, 20.706], [1.649, 7.002, 22.864], [0.878, 8.518, 14.583], [9.805, 9.097, 19.866], [8.649, 5.637, 24.34], [10.399, 4.338, 23.969], [5.152, 1.753, 22.867], [5.152, 5.634, 24.336], [10.337, 5.409, 20.296], [8.586, 1.22, 20.701], [1.653, 2.76, 18.896], [10.242, 7.94, 16.075], [6.897, 9.586, 23.966], [6.902, 4.341, 23.967], [5.088, 4.208, 20.234], [6.784, 0.381, 20.16], [6.898, 8.114, 22.574], [1.505, 4.228, 20.325], [1.648, 1.752, 22.869], [1.585, 6.718, 20.77], [1.648, 8.442, 24.39], [8.647, 0.384, 24.344], [5.174, 7.99, 19.145], [10.446, 0.392, 20.304], [10.397, 9.588, 23.967], [3.4, 2.863, 22.583], [10.399, 2.864, 22.581], [8.646, 8.443, 24.386], [5.153, 3.194, 24.394], [6.836, 4.152, 18.384], [8.095, 0.911, 14.715], [5.195, 6.709, 20.767], [10.488, 6.023, 15.508], [5.146, 0.384, 24.339], [10.399, 8.113, 22.577], [3.399, 8.115, 22.577], [5.163, 9.537, 20.499], [8.649, 7.002, 22.862], [3.367, 5.286, 20.28], [8.838, 9.005, 14.722], [5.148, 7.002, 22.863], [3.4, 4.338, 23.969], [1.687, 1.646, 20.73], [1.65, 5.633, 24.338], [5.214, 1.554, 20.614], [6.898, 5.19, 20.256], [1.763, 9.717, 20.423], [8.215, 7.353, 16.795], [8.612, 7.81, 18.869], [3.435, 6.786, 18.968], [8.65, 3.195, 24.394], [6.831, 6.597, 18.795], [10.396, 5.585, 22.382], [0.412, 3.954, 17.747], [8.649, 1.751, 22.869], [6.909, 1.277, 18.263], [1.648, 3.191, 24.397], [3.392, 0.336, 22.383], [8.76, 4.22, 20.129], [3.399, 5.587, 22.383], [10.395, 0.335, 22.384], [3.506, 0.251, 20.193], [5.149, 8.442, 24.39], [6.896, 0.336, 22.383], [0.87, 4.052, 15.803], [10.564, 1.493, 18.654], [1.646, 0.383, 24.341], [6.901, 5.586, 22.38], [6.902, 2.864, 22.58], [3.398, 9.589, 23.968], [10.308, 6.653, 18.645], [4.028, 2.562, 14.063], [1.558, 8.134, 19.061], [7.587, 10.058, 16.674], [3.423, 5.969, 16.859], [8.78, 2.987, 18.136], [3.853, 9.107, 16.091], [5.129, 4.532, 16.44], [2.435, 5.051, 15.068], [3.63, 9.376, 18.5], [1.7, 7.93, 16.935], [3.198, 4.191, 18.424], [1.706, 9.33, 12.286], [0.102, 0.483, 13.797], [5.138, 7.583, 17.089], [5.899, 1.203, 13.912], [8.826, 5.074, 14.103], [6.726, 5.951, 14.666], [6.519, 3.054, 12.455], [1.644, 6.757, 13.718], [5.061, 2.946, 18.172], [10.083, 3.622, 9.985], [2.07, 2.402, 16.032], [10.468, 5.897, 12.905], [4.601, 4.713, 14.072], [8.292, 4.444, 16.217], [6.74, 8.04, 13.727], [3.693, 7.576, 14.75], [7.049, 9.206, 18.867], [4.413, 1.06, 16.132]]}, "run_times": ["melt and quench of 2 cells with the learned potential PET-MAD, 64 runs (174 atoms): 2,897 to 6,172 s each on 4 vCPUs (AMD EPYC, Intel Xeon).", "r²SCAN relaxation, 128 runs (174 atoms): 492 to 6,508 s each on 16 vCPUs (AMD EPYC, Intel Xeon).", "HSE06 single point, 3 runs (174 atoms): 1,021 to 1,399 s each on 16 vCPUs (Intel Xeon)."]}